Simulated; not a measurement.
{"formula": "HgS", "space_group": "P3_221", "property": "pair of antisites", "of": {"defect": "Hg and S on each other's sites", "charge": 0}, "method": {"name": "r²SCAN+rVV10 supercell, relaxed in a fixed cell", "program": "dft", "known_error": "It wasn't checked against measurement; in seven tests a larger cell changed it by up to 0.34 eV, and may change it by more where the two atoms aren't neighbours or leave their sites."}, "notes": ["Two nearby atoms of unlike elements, from among Hg and S, were exchanged in a supercell of 60 atoms that repeats every 11.0 Å, and all atoms were relaxed in the fixed cell.", "Only the neutral defect was calculated, though in a crystal with a gap a charged one may cost less.", "The values leave out spin–orbit coupling.", "The remaining notes are on the crystal's structure and ground state.", "The gap in r²SCAN+rVV10 is typically 20 to 30% too narrow, by our tests."], "structure": {"cell": {"a": 4.161, "c": 9.533}, "sites": [["Hg", "3a", 0.277, 0, "2/3"], ["S", "3b", 0.5075, 0, "1/6"]], "relaxed_in": "r²SCAN+rVV10", "starting_structure": "a measured one from the Crystallography Open Database"}, "values": {"energy_to_exchange_two_nearby_atoms_eV": 2.39}, "ground_state": {"method": "r²SCAN+rVV10", "program": "dft", "energy_above_hull_meV_per_atom": 0, "magnetic_order": "none"}, "notes_on_the_results": {"notes": ["The cheapest pair that stays exchanged is Hg–S (3.28 Å), whose exchange takes 2.39 eV.", "The mean distance to the atoms that were nearest to each site goes from 2.39 to 2.45 Å with S on Hg's site and from 2.39 to 3.07 Å with Hg on S's site. The distances that shorten by 0.4 Å or more, to under 3.6 Å, are 1 Hg–S from 3.11 to 2.35 Å, 1 Hg–S from 3.28 to 2.45 Å, 1 Hg–Hg from 4.12 to 3.19 Å and 1 Hg–Hg from 4.12 to 3.42 Å. Besides, 1 S and 2 Hg move by 0.6 to 1.3 Å.", "The crystal's gap in r²SCAN+rVV10 is 1.64 eV, and the swap leaves 2.0 electrons in it, about 0.4 eV above the valence band.", "A learned potential (PET-OMat) gave DFT its first guesses, and found no other low minimum by pushing the atoms around this pair, leaving aside any in which it goes back. Also relaxed: Hg–S (3.11 Å) from a pushed guess, 0.16 eV higher; Hg–S (3.11 Å) from its first guess, 0.52 eV higher. Hg–S (2.39 Å) doesn't count, since on relaxing one of the two atoms goes back to its own site. The relaxation kept any symmetry that the pair has, which may be all that stops its atoms from going back."]}, "run_times": {"this_property": ["The learned potential PET-OMat, relaxations of a supercell with an antisite pair, 2 runs (60 atoms): 35 s (1 defect position) and 51 s (2 defect positions) on 16 vCPUs.", "r²SCAN+rVV10 relaxation in a fixed cell, 5 runs (60 atoms, 8 k-points): from 5.4 min to 12 min (both of those: 7 steps) on 16 vCPUs, summing to 41 min.", "r²SCAN+rVV10 single point, 9 runs (60 atoms): from 88 s (18 k-points) to 6.0 min (8 k-points, spin-polarised) on 16 vCPUs, summing to 27 min.", "r²SCAN+rVV10 single point, 2 runs (6 atoms): 10 s (80 k-points) and 15 s (180 k-points) on 4 vCPUs (AMD EPYC).", "Together these used 19 vCPU-hours.", "Its runs, timed or not, include those on the perfect crystal."]}}